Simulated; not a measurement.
{"film": "amorphous In–Ga oxide (In:Ga = 3:1)", "defect": "an oxygen vacancy", "method": "Plane-wave PAW DFT in VASP 6.6.1, with the potentials In_d, Ga_d_GW, Zn, O and H, at 450 eV, in a periodic amorphous cell of about 72 metal atoms, made self-consistent at the one k-point (¼, ¼, ¼). Each run begins with a rough one in PBEsol, which in a charged cell gives a BRMIX warning, as it starts from neutral atoms. Every run is a single point at a structure that r²SCAN relaxed in our DFT code, in a cell that a learned potential had quenched. A defect's structure is a minimum from a search about one site. It needn't be the lowest there, nor its charge the stable one. The cell has one defect for about 100 O, and a uniform background cancels any charge. Its O are matched to the perfect film's by the least movement, which also names any vacant site, and a distance from the defect is from the nearest of that site and its H. r²SCAN and LAK are meta-GGAs, and HSE06 is a screened hybrid. A quadrupole coupling, as NMR sees it, is C_Q = eQV_zz/h, where V_zz is the largest principal value in size of the electric field gradient at the nucleus, with the atoms at rest and no spin. η is that tensor's asymmetry, from 0 to 1, and near 1 the sign of C_Q means little. Q is 2.85783 for ²H, −25.58 for ¹⁷O, 772 for ¹¹⁵In, 107 for ⁷¹Ga and 122 for ⁶⁷Zn, in mb (Pyykkö, Mol. Phys. 116, 1328, 2018), the last good to 8%. The cores are frozen, so their polarisation is left out. The atoms described are any H, any hydroxyl's O, the nearest metal to any H on metal and, where electrons are trapped, the nearby metal or pair of metals whose spheres gain most s electrons in r²SCAN. Beside an H, those must also match the metals that hold the electrons in our DFT code. If that leaves no O or no metal, the most changed one is added, which is that within 4 Å whose 1s level the defect moves most, up or down. In, Ga and Zn count as bonded to O within 2.65, 2.35 and 2.5 Å, and to H within 2.45, 2.2 and 2.25, and H to O within 1.3.", "film's_making": "The film is modelled by 8 cubic, periodic and stoichiometric cells of 180 atoms, with no surface and no hydrogen of their own. A learned potential cooled each from a melt, at 10 K/ps from 1,900 to 700 K, at no pressure. r²SCAN relaxed the cells to zero pressure, though a cube keeps a shear stress of about 1 GPa, and aged them: it put a vacancy (neutral, and +2) or a proton at each O, or a hydride beside each metal atom, relaxed, undid that and relaxed again, and kept any form that was over 0.04 eV lower with no O–O or metal–metal bond. A wider search can still find lower ones. A sputtered or ALD film isn't made so, and its structure may differ.", "known_errors": "Against PySCF's r²SCAN with all electrons in 11 small molecules, the gradients at In, Ga and Zn were on average 10 to 12% too small with the usual potentials, and 2 to 4% with semicore ones, which free the next s and p shells. With either they were about 4% too small at O, and 3% too large at H. In four cells of amorphous InGaZnO₄, semicore potentials raised In's by 10%, Ga's by 9% and Zn's by 4%. No value here is corrected for that. In five defects' cells with the usual potentials, a cutoff of 600 eV or four k-points moved an element's in r²SCAN by under 1% on average. No larger cell was tried, and no second code has repeated a film.", "lab_check": "Against seven measured couplings of Zn, Ga and O in crystalline oxides and hydroxides, r²SCAN's median miss was 20%, which misses our bar of 15%, LAK's 20% and HSE06's 18%. r²SCAN's were 20 to 26% too small at three Ga, 43% at the one Zn, and up to 17% too large at three O. With semicore potentials, which we tried afterwards, its median miss was 18%. We found none at In or H, or in a film.", "series": "Quadrupole couplings: oxygen vacancies in amorphous In–Ga oxide (In:Ga = 3:1)", "cell": {"name": "cell 5, site 78", "atoms_with_no_defect": "In54 Ga18 O108", "side_Å": 13.21, "film's_density_g/cm³": 6.51}, "charge": "+2", "metals_about_the_vacant_site_in_the_perfect_film": "In3Ga", "atoms_within_4_Å_of_the_defect_or_described_below,_by_their_numbers_in_this_cell,_xyz_in_Å": "the vacant site: 0.00 0.00 0.00; O 149: -0.98 0.35 -1.54; O 132: 0.38 -1.94 -0.12; In 38: 1.06 -0.56 -1.60; In 11: -1.58 -1.27 -0.03; Ga 67: 1.23 1.13 1.42; O 112: 0.20 2.25 0.29; O 145: 2.46 0.45 -0.02; In 41: -1.78 1.88 -0.30; O 77: -0.02 0.39 2.61; O 110: -2.66 0.26 0.86; O 160: 2.27 -0.43 2.47; O 148: 2.04 1.07 -2.71; O 137: 0.01 -1.72 -3.19; O 155: -2.35 -2.18 -1.75; Ga 66: 3.42 -0.83 1.04; Ga 64: 0.73 -1.25 3.43; In 7: -1.83 -0.64 -3.29; O 86: 2.70 -1.48 -2.34; O 105: -2.44 -2.73 1.28; In 25: 1.52 -3.56 0.62; O 92: 2.37 2.42 2.12", "nuclei": [{"nucleus": "¹⁷O of atom 145", "is": "the most changed O within 4 Å", "neighbours_(and_how_many_O_each_metal_has)": "Ga at 1.92 Å (4 O), Ga at 2.00 Å (5 O), In at 2.32 Å (6 O), In at 2.34 Å (6 O)", "from_the_defect_Å": 2.5, "in_the_perfect_film": "Ga at 1.88 Å (4 O), Ga at 2.15 Å (6 O), In at 2.18 Å (6 O), In at 2.38 Å (6 O)", "moved_from_there_Å": 0.21, "in_the_perfect_film_in_r²SCAN": {"C_Q_MHz": 2.88, "η": 0.67}, "C_Q_MHz": {"r²SCAN": 2.72, "LAK": 2.66, "HSE06": 2.77}, "η": {"r²SCAN": 0.6, "LAK": 0.64, "HSE06": 0.55}}, {"nucleus": "⁷¹Ga of atom 67", "is": "the most changed metal within 4 Å", "neighbours": "O at 1.86, 1.88, 1.90, 2.00 and 2.15 Å; nearest metal Ga at 2.96 Å", "from_the_defect_Å": 2.19, "in_the_perfect_film": "O at 1.93, 1.94, 1.95, 2.01, 2.11 and 2.15 Å; nearest metal Ga at 3.01 Å", "moved_from_there_Å": 0.19, "in_the_perfect_film_in_r²SCAN": {"C_Q_MHz": 9.8, "η": 0.34}, "C_Q_MHz": {"r²SCAN": 13.2, "LAK": 13.3, "HSE06": 13.7}, "η": {"r²SCAN": 0.97, "LAK": 0.97, "HSE06": 0.97}}], "other_atoms_within_4_Å": {"columns": "the atom (and its neighbours), its distance from the defect in Å, C_Q in MHz in the perfect film in r²SCAN, the same here in r²SCAN, LAK and HSE06, and η here in r²SCAN", "rows": ["O 149 (In4) 1.86 -2.13 2.23 2.06 2.33 0.53", "O 132 (In3, was In4) 1.98 2.62 4.66 4.29 4.97 0.70", "In 38 (6 O) 2.00 -325 -184 -183 -193 0.71", "In 11 (5 O) 2.03 114 -170 -169 -184 0.15", "O 112 (In2Ga) 2.28 5.54 6.21 5.82 6.47 0.33", "In 41 (5 O) 2.61 141 -151 -149 -159 0.29", "O 77 (InGa2) 2.64 5.14 5.07 4.82 5.19 0.74", "O 110 (In4) 2.80 6.65 6.59 6.04 6.99 0.27", "O 160 (InGa3) 3.38 2.38 2.93 2.76 3.05 0.23", "O 148 (In4) 3.55 -3.04 -3.40 -3.22 -3.56 0.34", "O 137 (In3) 3.63 3.02 -3.08 -2.89 -3.20 0.96", "O 155 (In4, was In3) 3.65 4.54 -1.66 1.60 -1.79 0.95", "Ga 66 (4 O) 3.67 21.5 -23.2 -23.3 -24.2 0.93", "Ga 64 (5 O) 3.72 7.9 5.3 5.3 5.5 0.23", "In 7 (6 O) 3.81 -155 165 162 173 0.17", "O 86 (In3) 3.87 5.00 4.86 4.40 5.22 0.44", "O 105 (In3Ga) 3.88 1.15 -1.60 -1.54 -1.65 0.67", "In 25 (6 O) 3.93 113 136 134 144 0.41", "O 92 (In3Ga) 3.99 -1.98 -2.46 -2.35 -2.58 0.44"]}, "run_times": ["r²SCAN ground state, with core levels and field gradients, in VASP, 2 runs (179 to 180 atoms): 562 to 904 s each on 16 vCPUs (AMD EPYC).", "LAK ground state, with core levels and field gradients, in VASP (179 atoms): 1,007 s on 16 vCPUs (AMD EPYC).", "HSE06 ground state, with core levels and field gradients, in VASP (179 atoms): 2,659 s on 16 vCPUs (AMD EPYC)."]}